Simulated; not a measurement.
{"formula": "ScSb3S6", "space_group": "P2_1/m", "property": "infrared spectrum", "method": {"name": "r²SCAN+rVV10, from the harmonic vibrations at Γ and the Born charges, with the response to a field in r²SCAN", "program": "dft", "known_error": "In our tests of r²SCAN on 200 measured infrared and Raman lines of 41 crystals, half of the frequencies were within 1.6% and nine in ten within 7%, soft ones worst, but no intensity was compared with a measurement."}, "notes": ["By symmetry, the optical modes are 20Ag + 10Bg, seen in Raman spectra alone; and 9Au + 18Bu, seen in infrared spectra alone.", "Only a few kinds of bond are examined in naming a mode's motion, so it may also stretch others.", "The lines are at their harmonic, transverse frequencies. Stability away from Γ wasn't calculated. Intensities are areas, averaged over directions and for a mole of the formula as it's written. A relative one has the largest as 100, and is null where symmetry forbids the line. Brackets give the direction of the field that is absorbed. Only the main shares of the kinetic energy are given.", "The values leave out spin–orbit coupling.", "The remaining notes are on the crystal's structure and ground state.", "Without spin–orbit coupling, a narrow gap in r²SCAN+rVV10 of a compound of Sb, Te, Hg or Tl can be too wide as well as too narrow."], "structure": {"cell": {"a": 10.998, "b": 3.721, "c": 11.532, "beta": 97.74}, "sites": [["Sc", "2e", 0.1814, 0.25, 0.0227], ["Sb", "2e", 0.3367, 0.25, 0.4043], ["Sb", "2e", 0.5734, 0.25, 0.1648], ["Sb", "2e", 0.9869, 0.25, 0.7122], ["S", "2e", 0.1138, 0.25, 0.4342], ["S", "2e", 0.2728, 0.25, 0.7954], ["S", "2e", 0.6306, 0.25, 0.4496], ["S", "2e", 0.6298, 0.25, 0.9667], ["S", "2e", 0.7981, 0.25, 0.8036], ["S", "2e", 0.9544, 0.25, 0.1003]], "relaxed_in": "r²SCAN+rVV10", "starting_structure": "a calculated one from the Alexandria database"}, "values": {"infrared_active_lines": 27, "strongest_line_cm-1": 180, "its_intensity_km_per_mol": 1641, "total_intensity_km_per_mol": 6548, "highest_polar_longitudinal_frequency_cm-1": 369, "lines": [{"frequency_cm-1": 34, "symmetry": "Au (∥ b)", "relative_intensity": 4, "raman_active": false, "kinetic_energy": "Sb 83%, S 16%"}, {"frequency_cm-1": 34, "symmetry": "Bg", "relative_intensity": null, "raman_active": true, "kinetic_energy": "Sb 92%"}, {"frequency_cm-1": 42, "symmetry": "Bu (⊥ b)", "relative_intensity": 2, "raman_active": false, "kinetic_energy": "Sb 57%, S 39%"}, {"frequency_cm-1": 49, "symmetry": "Au (∥ b)", "relative_intensity": 3, "raman_active": false, "kinetic_energy": "Sb 88%"}, {"frequency_cm-1": 53, "symmetry": "Bg", "relative_intensity": null, "raman_active": true, "kinetic_energy": "Sb 87%"}, {"frequency_cm-1": 55, "symmetry": "Ag", "relative_intensity": null, "raman_active": true, "kinetic_energy": "Sb 81%, S 18%"}, {"frequency_cm-1": 60, "symmetry": "Bg", "relative_intensity": null, "raman_active": true, "kinetic_energy": "Sb 88%"}, {"frequency_cm-1": 63, "symmetry": "Bu (⊥ b)", "relative_intensity": 5, "raman_active": false, "kinetic_energy": "Sb 80%, S 19%"}, {"frequency_cm-1": 65, "symmetry": "Ag", "relative_intensity": null, "raman_active": true, "kinetic_energy": "Sb 65%, S 31%"}, {"frequency_cm-1": 73, "symmetry": "Ag", "relative_intensity": null, "raman_active": true, "kinetic_energy": "Sb 76%, S 22%"}, {"frequency_cm-1": 75, "symmetry": "Bu (⊥ b)", "relative_intensity": 25, "raman_active": false, "kinetic_energy": "Sb 58%, S 38%"}, {"frequency_cm-1": 81, "symmetry": "Ag", "relative_intensity": null, "raman_active": true, "kinetic_energy": "Sb 84%, S 16%"}, {"frequency_cm-1": 91, "symmetry": "Ag", "relative_intensity": null, "raman_active": true, "kinetic_energy": "Sb 50%, S 48%"}, {"frequency_cm-1": 92, "symmetry": "Au (∥ b)", "relative_intensity": 21, "raman_active": false, "kinetic_energy": "S 43%, Sc 30%, Sb 27%"}, {"frequency_cm-1": 99, "symmetry": "Bu (⊥ b)", "relative_intensity": 34, "raman_active": false, "kinetic_energy": "S 50%, Sb 50%"}, {"frequency_cm-1": 119, "symmetry": "Bu (⊥ b)", "relative_intensity": 1, "raman_active": false, "kinetic_energy": "S 64%, Sb 28%"}, {"frequency_cm-1": 120, "symmetry": "Ag", "relative_intensity": null, "raman_active": true, "kinetic_energy": "Sb 63%, S 30%"}, {"frequency_cm-1": 127, "symmetry": "Bg", "relative_intensity": null, "raman_active": true, "kinetic_energy": "Sc 66%, S 31%"}, {"frequency_cm-1": 127, "symmetry": "Bu (⊥ b)", "relative_intensity": 6, "raman_active": false, "kinetic_energy": "Sb 66%, S 26%"}, {"frequency_cm-1": 134, "symmetry": "Ag", "relative_intensity": null, "raman_active": true, "kinetic_energy": "Sb 60%, S 30%"}, {"frequency_cm-1": 139, "symmetry": "Au (∥ b)", "relative_intensity": 0, "raman_active": false, "kinetic_energy": "S 87%"}, {"frequency_cm-1": 156, "symmetry": "Ag", "relative_intensity": null, "raman_active": true, "kinetic_energy": "S 93%"}, {"frequency_cm-1": 156, "symmetry": "Bu (⊥ b)", "relative_intensity": 10, "raman_active": false, "kinetic_energy": "S 49%, Sc 37%"}, {"frequency_cm-1": 162, "symmetry": "Bg", "relative_intensity": null, "raman_active": true, "kinetic_energy": "S 89%"}, {"frequency_cm-1": 163, "symmetry": "Bu (⊥ b)", "relative_intensity": 2, "raman_active": false, "kinetic_energy": "S 72%, Sb 18%"}, {"frequency_cm-1": 165, "symmetry": "Ag", "relative_intensity": null, "raman_active": true, "kinetic_energy": "S 51%, Sc 41%"}, {"frequency_cm-1": 180, "symmetry": "Au (∥ b)", "relative_intensity": 100, "raman_active": false, "kinetic_energy": "S 61%, Sc 36%", "motion": "stretches Sb–S"}, {"frequency_cm-1": 182, "symmetry": "Bu (⊥ b)", "relative_intensity": 26, "raman_active": false, "kinetic_energy": "S 79%"}, {"frequency_cm-1": 191, "symmetry": "Bg", "relative_intensity": null, "raman_active": true, "kinetic_energy": "S 93%"}, {"frequency_cm-1": 198, "symmetry": "Ag", "relative_intensity": null, "raman_active": true, "kinetic_energy": "S 71%, Sc 24%"}, {"frequency_cm-1": 201, "symmetry": "Au (∥ b)", "relative_intensity": 9, "raman_active": false, "kinetic_energy": "S 93%"}, {"frequency_cm-1": 203, "symmetry": "Bu (⊥ b)", "relative_intensity": 5, "raman_active": false, "kinetic_energy": "S 64%, Sc 32%"}, {"frequency_cm-1": 204, "symmetry": "Ag", "relative_intensity": null, "raman_active": true, "kinetic_energy": "S 49%, Sc 41%"}, {"frequency_cm-1": 216, "symmetry": "Bg", "relative_intensity": null, "raman_active": true, "kinetic_energy": "S 86%"}, {"frequency_cm-1": 224, "symmetry": "Au (∥ b)", "relative_intensity": 15, "raman_active": false, "kinetic_energy": "S 80%, Sc 18%", "motion": "stretches Sb–S"}, {"frequency_cm-1": 225, "symmetry": "Ag", "relative_intensity": null, "raman_active": true, "kinetic_energy": "S 84%"}, {"frequency_cm-1": 240, "symmetry": "Bu (⊥ b)", "relative_intensity": 35, "raman_active": false, "kinetic_energy": "S 49%, Sc 43%"}, {"frequency_cm-1": 240, "symmetry": "Bg", "relative_intensity": null, "raman_active": true, "kinetic_energy": "S 89%", "motion": "stretches Sb–S"}, {"frequency_cm-1": 241, "symmetry": "Ag", "relative_intensity": null, "raman_active": true, "kinetic_energy": "S 61%, Sc 37%"}, {"frequency_cm-1": 252, "symmetry": "Au (∥ b)", "relative_intensity": 19, "raman_active": false, "kinetic_energy": "S 86%", "motion": "stretches Sb–S"}, {"frequency_cm-1": 260, "symmetry": "Bg", "relative_intensity": null, "raman_active": true, "kinetic_energy": "S 88%", "motion": "stretches Sb–S"}, {"frequency_cm-1": 260, "symmetry": "Ag", "relative_intensity": null, "raman_active": true, "kinetic_energy": "S 95%", "motion": "stretches Sb–S"}, {"frequency_cm-1": 260, "symmetry": "Bu (⊥ b)", "relative_intensity": 35, "raman_active": false, "kinetic_energy": "S 82%", "motion": "stretches Sb–S"}, {"frequency_cm-1": 262, "symmetry": "Bu (⊥ b)", "relative_intensity": 11, "raman_active": false, "kinetic_energy": "S 90%", "motion": "stretches Sb–S"}, {"frequency_cm-1": 262, "symmetry": "Au (∥ b)", "relative_intensity": 6, "raman_active": false, "kinetic_energy": "S 91%", "motion": "stretches Sb–S"}, {"frequency_cm-1": 266, "symmetry": "Bg", "relative_intensity": null, "raman_active": true, "kinetic_energy": "S 90%", "motion": "stretches Sb–S"}, {"frequency_cm-1": 270, "symmetry": "Ag", "relative_intensity": null, "raman_active": true, "kinetic_energy": "S 76%, Sb 18%", "motion": "stretches Sb–S"}, {"frequency_cm-1": 298, "symmetry": "Bu (⊥ b)", "relative_intensity": 0, "raman_active": false, "kinetic_energy": "S 83%", "motion": "stretches Sb–S"}, {"frequency_cm-1": 311, "symmetry": "Ag", "relative_intensity": null, "raman_active": true, "kinetic_energy": "S 86%", "motion": "stretches Sb–S"}, {"frequency_cm-1": 319, "symmetry": "Ag", "relative_intensity": null, "raman_active": true, "kinetic_energy": "S 85%", "motion": "stretches Sb–S"}, {"frequency_cm-1": 325, "symmetry": "Ag", "relative_intensity": null, "raman_active": true, "kinetic_energy": "S 80%, Sb 19%", "motion": "stretches Sb–S"}, {"frequency_cm-1": 325, "symmetry": "Bu (⊥ b)", "relative_intensity": 6, "raman_active": false, "kinetic_energy": "S 81%, Sb 15%", "motion": "stretches Sb–S"}, {"frequency_cm-1": 335, "symmetry": "Bu (⊥ b)", "relative_intensity": 18, "raman_active": false, "kinetic_energy": "S 82%, Sb 17%", "motion": "stretches Sb–S"}, {"frequency_cm-1": 342, "symmetry": "Ag", "relative_intensity": null, "raman_active": true, "kinetic_energy": "S 82%", "motion": "stretches Sb–S"}, {"frequency_cm-1": 343, "symmetry": "Bu (⊥ b)", "relative_intensity": 0, "raman_active": false, "kinetic_energy": "S 81%, Sb 16%", "motion": "stretches Sb–S"}, {"frequency_cm-1": 367, "symmetry": "Ag", "relative_intensity": null, "raman_active": true, "kinetic_energy": "S 91%", "motion": "stretches Sb–S"}, {"frequency_cm-1": 369, "symmetry": "Bu (⊥ b)", "relative_intensity": 0, "raman_active": false, "kinetic_energy": "S 89%", "motion": "stretches Sb–S"}]}, "ground_state": {"method": "r²SCAN+rVV10", "program": "dft", "energy_above_hull_meV_per_atom": 50, "magnetic_order": "none"}, "notes_on_the_results": {"notes": ["The Born charges, as means over directions and each element's atoms, are 3.97 for Sc, 3.83 for Sb and −2.58 for S. A line's dipole needn't follow from the mean Born charges, since their principal values run from 3.01 to 4.59 for Sc, from 1.31 to 5.66 for Sb and from −4.20 to −0.88 for S."]}, "run_times": {"this_property": ["r²SCAN+rVV10 finite-difference Γ-point phonons with their ground state, 2 runs (20 atoms): 5.0 min (56 k-points) and 15 min (210 k-points) on 16 vCPUs (AMD EPYC).", "r²SCAN DFPT permittivity and Born charges with their ground state (20 atoms, 56 k-points, further k-points of its own for the field's response): 96 s on 16 vCPUs (AMD EPYC).", "Together these used 5.9 vCPU-hours."]}}